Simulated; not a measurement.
{"reaction": "B(hmds)3 → B(hmds)2 + hmds", "what": "Loss of hmds from tris(bis(trimethylsilyl)amino)borane as a radical, in the gas", "ligands": {"hmds": "bis(trimethylsilyl)amido"}, "about": "Each species is calculated as one uncharged molecule in vacuum, in its lowest form found, whatever its form in a real solid, liquid or vapour. Molecules are chosen to fill series, and some have never been made.", "series": ["Loss of hmds from M(hmds)3 as a radical, in the gas", "Loss of X from BX3 as a radical, in the gas", "Loss of hmds from B(hmds)Z2 as a radical, in the gas"], "method": {"program": "The DFT code, in Gaussian basis sets, with all electrons and scalar relativity (X2C).", "structures": "Shapes, conformers and spins were searched with the learned potential OrbMol-v2. The lowest few of each spin were then relaxed in PBE0-D3(BJ), which also gave the harmonic vibrations. That used x2c-TZVPPall on C and H, and the energies' basis on other atoms.", "energies": "Single points on those structures, each with a search for lower electronic states, in x2c-TZVPPall (quadruple zeta from K on) with added diffuse functions, and with no counterpoise correction. Open shells are unrestricted, and so is a singlet where that lowers it. Each species has the spin that is lowest in ωB97M-V, which is the main method. ωB97M(2) is a double hybrid.", "thermal_terms": "An ideal gas at 1 bar, of rigid rotors with PBE0-D3(BJ)'s unscaled harmonic vibrations. The entropy of modes under about 100 cm⁻¹ is damped by Grimme's formula. Only one conformer counts, so entropies and free energies of floppy molecules are rough. All the methods share these terms, and the spin–orbit shift.", "charges_and_bond_orders": "Intrinsic charges and spin populations come from the DFT code's own form of intrinsic atomic orbitals, and bond orders are Wiberg–Mayer indices in similar orbitals.", "spin_orbit_coupling": "Only degenerate radicals' first-order lowering is counted, from their PBE0 orbitals, or for a free atom from the DFT code's built-in PBE atom."}, "check_against_measurements": "This reaction counts as unchecked, as the check had too few cases like it. On 36 measured main-group bond enthalpies (nearly all to H, halogens or alkyls, and none of them to Ga or In), ωB97M-V is off by a mean of 10 kJ/mol (3.1%), and passes the marks that were set beforehand.", "check_of_the_search": "Of 139 random reactions that were searched again, with 2.5 times the effort and other random starts, 0 of 263 species and 2 of 32 saddles came out over 4 kJ/mol lower. The largest fall in a barrier was 41 kJ/mol (13%). The reaction enthalpies moved by a mean of 0.1 kJ/mol (0.04%). That leaves out 1 whose repeat hadn't ended.", "products_less_reactants": {"enthalpy_at_298_K_kJ_per_mol": {"ωB97M-V": 466.9, "PBE0-D3(BJ)": 430.8, "r²SCAN-D4": 399.8, "ωB97M(2)": 451.0}, "agreement": "The 4 values agree on its sign. They span 67 kJ/mol, or 14% of ωB97M-V's.", "its_parts_kJ_per_mol": {"ωB97M-V electronic energy": 486.8, "spin–orbit shift": 0.0, "PBE0-D3(BJ) zero-point energy": -29.6, "heating to 298 K": 9.6}, "PBE0-D3(BJ)_entropy_at_298_K_J_per_mol_K": 323, "ωB97M-V_Gibbs_energy_at_1_bar_kJ_per_mol": {"298 K": 370, "500 K": 309, "700 K": 249}, "D3(BJ)_dispersion's_part_of_PBE0's_value_kJ_per_mol": 99.3}, "the_broken_bond_in_PBE0-D3(BJ)": {"ligand": "hmds", "distances_Å": {"B–N": 1.474}, "bond_order": 1.08, "relaxed_force_constant_N_per_m": 398, "ligand's_intrinsic_charge_e": -0.14, "ligand's_Bader_charge_e": -0.75, "electronic_energy_to_part_the_unrelaxed_fragments_kJ_per_mol": 560, "their_relaxation_afterwards_kJ_per_mol": {"the rest": -74, "the ligand": -36}}, "ceilings_on_the_rate": {"method": "A rough ceiling, as no path was searched: the equilibrium constant, times the rate at which the two products would rejoin if every collision of hard spheres 5 Å across did so, and at most kT/h. A barrier to rejoining, a change of spin or the need to line up makes the real rate lower, perhaps by powers of ten. It's the forward rate alone, in the high-pressure limit, so a small molecule at a reactor's pressure can be far slower, and a surface far faster. The rates aren't checked against measurements, and an error of 10 kJ/mol changes one 8-fold at 300 °C. The methods share their entropies, whose error can be tenfold too, and isn't in the spread.", "200 °C": {"log10_of_the_rate_per_s": {"ωB97M-V": -25.4, "PBE0-D3(BJ)": -21.4, "r²SCAN-D4": -18.0, "ωB97M(2)": -23.7}, "spread_across_methods_in_powers_of_ten": 7.4, "in_ωB97M-V": {"set_by": "the products' parting", "ΔH_kJ_per_mol": 467, "log10_of_the_prefactor_of_exp(−ΔH/RT)_per_s": 26.1}}, "300 °C": {"log10_of_the_rate_per_s": {"ωB97M-V": -16.6, "PBE0-D3(BJ)": -13.3, "r²SCAN-D4": -10.5, "ωB97M(2)": -15.2}, "spread_across_methods_in_powers_of_ten": 6.1, "in_ωB97M-V": {"set_by": "the products' parting", "ΔH_kJ_per_mol": 466, "log10_of_the_prefactor_of_exp(−ΔH/RT)_per_s": 25.9}}, "400 °C": {"log10_of_the_rate_per_s": {"ωB97M-V": -10.4, "PBE0-D3(BJ)": -7.6, "r²SCAN-D4": -5.2, "ωB97M(2)": -9.2}, "spread_across_methods_in_powers_of_ten": 5.2, "in_ωB97M-V": {"set_by": "the products' parting", "ΔH_kJ_per_mol": 465, "log10_of_the_prefactor_of_exp(−ΔH/RT)_per_s": 25.7}}}, "species": [{"species": "B(hmds)3", "name": "tris(bis(trimethylsilyl)amino)borane", "formula": "C18H54BN3Si6", "spin": "singlet", "starts_relaxed": {"by the learned potential": 48, "by DFT, until clearly higher": 1}, "in_PBE0-D3(BJ)": {"bonds_to_the_centre": [{"ligand": "hmds", "count": 3, "distances_Å": {"B–N": 1.474}, "bond_order": 1.08, "relaxed_force_constant_N_per_m": 398, "ligand's_intrinsic_charge_e": -0.14}], "angles_degrees": {"N–B–N": [120]}, "centre's_charge_e": {"intrinsic": 0.43, "Bader": 2.25}, "dipole_moment_D": 0.0, "highest_filled_level_eV": -6.95, "orbital_gap_eV": 6.64, "zero_point_energy_kJ_per_mol": 1835.4, "entropy_at_298_K_J_per_mol_K": 1031, "strongest_harmonic_infrared_bands_[cm⁻¹,km/mol]": [[871, 1468], [929, 644], [1184, 1712], [1265, 202], [1292, 334]], "atoms_Å": "B 0.000 0.000 0.000; C 2.277 2.427 0.086; Si 0.772 2.471 1.191; C 1.454 2.763 2.920; C -0.241 4.023 0.850; N -0.143 0.964 1.105; Si -1.246 0.714 2.461; C -2.205 2.281 2.865; C -2.555 -0.556 2.060; C -0.401 0.284 4.089; H 2.803 3.380 0.185; H 2.037 2.278 -0.963; H 2.961 1.638 0.399; H 0.680 2.952 3.663; H 2.066 3.669 2.859; H 2.093 1.962 3.292; H -1.096 3.864 0.198; H 0.393 4.782 0.384; H -0.611 4.440 1.787; H -2.785 2.680 2.032; H -1.579 3.082 3.257; H -2.912 2.012 3.656; H -3.208 -0.664 2.930; H -3.172 -0.221 1.225; H -2.148 -1.533 1.816; H 0.555 -0.222 3.977; H -1.050 -0.364 4.682; H -0.228 1.191 4.671; C -2.271 -1.971 -1.428; Si -0.774 -2.683 -0.567; C 0.245 -3.708 -1.776; C -1.468 -3.966 0.620; N 0.138 -1.438 0.290; Si 1.230 -2.069 1.525; C 0.372 -2.718 3.072; C 2.191 -3.560 0.897; C 2.539 -0.820 1.990; H -2.796 -2.785 -1.934; H -2.959 -1.534 -0.703; H -2.024 -1.214 -2.166; H 0.609 -4.611 -1.284; H -0.383 -4.024 -2.613; H 1.105 -3.187 -2.189; H -0.699 -4.571 1.101; H -2.077 -4.646 0.015; H -2.113 -3.556 1.398; H -0.584 -2.246 3.284; H 1.015 -2.567 3.942; H 0.198 -3.791 2.979; H 2.890 -3.831 1.694; H 1.563 -4.432 0.715; H 2.777 -3.370 -0.001; H 3.185 -1.267 2.751; H 3.163 -0.579 1.129; H 2.132 0.104 2.389; C 1.856 1.367 -3.600; Si 1.184 -0.071 -2.591; C 2.688 -0.828 -1.781; C 0.492 -1.240 -3.897; N 0.006 0.474 -1.395; Si -1.165 1.638 -2.019; C -2.676 1.748 -0.927; C -0.466 3.359 -2.338; C -1.825 1.115 -3.701; H 2.322 2.153 -3.006; H 1.109 1.827 -4.246; H 2.629 0.949 -4.253; H 3.202 -0.092 -1.162; H 3.381 -1.140 -2.566; H 2.458 -1.692 -1.166; H 0.177 -0.674 -4.774; H 1.271 -1.935 -4.220; H -0.356 -1.831 -3.562; H -3.364 2.476 -1.365; H -3.193 0.788 -0.889; H -2.453 2.059 0.089; H -0.143 3.444 -3.376; H -1.245 4.109 -2.176; H 0.379 3.622 -1.706; H -1.072 1.142 -4.488; H -2.594 1.846 -3.970; H -2.293 0.130 -3.713"}}, {"species": "B(hmds)2", "name": "bis(bis(trimethylsilyl)amido)boron", "formula": "C12H36BN2Si4", "spin": "doublet", "⟨S²⟩_in_ωB97M-V": 0.752, "starts_relaxed": {"by the learned potential": 48, "by DFT, until clearly higher": 2}, "in_PBE0-D3(BJ)": {"bonds_to_the_centre": [{"ligand": "hmds", "count": 2, "distances_Å": {"B–N": 1.419}, "bond_order": 1.26, "relaxed_force_constant_N_per_m": 489, "ligand's_intrinsic_charge_e": -0.08}], "angles_degrees": {"N–B–N": [132]}, "centre's_charge_e": {"intrinsic": 0.16, "Bader": 1.56}, "centre's_intrinsic_spin_population": 0.79, "dipole_moment_D": 0.89, "highest_filled_level_eV": -4.1, "orbital_gap_eV": 3.58, "zero_point_energy_kJ_per_mol": 1213.4, "entropy_at_298_K_J_per_mol_K": 825, "strongest_harmonic_infrared_bands_[cm⁻¹,km/mol]": [[859, 236], [866, 633], [900, 460], [942, 291], [1366, 845]], "atoms_Å": "B 0.000 0.000 0.000; C -2.066 3.017 0.296; Si -1.626 1.810 -1.062; C -2.996 1.717 -2.338; C -0.096 2.420 -1.947; N -1.344 0.191 -0.414; Si -2.642 -0.907 0.044; C -4.060 0.069 0.786; C -2.059 -2.070 1.387; C -3.298 -1.884 -1.413; H -2.145 4.031 -0.102; H -3.014 2.769 0.777; H -1.286 3.013 1.060; H -3.948 1.364 -1.940; H -2.707 1.055 -3.158; H -3.165 2.711 -2.760; H -0.299 3.393 -2.404; H 0.746 2.530 -1.262; H 0.200 1.733 -2.743; H -3.732 0.605 1.679; H -4.507 0.791 0.103; H -4.847 -0.628 1.088; H -1.789 -1.504 2.281; H -1.197 -2.667 1.096; H -2.874 -2.747 1.654; H -2.554 -2.570 -1.820; H -4.162 -2.478 -1.101; H -3.622 -1.224 -2.220; C 0.210 -3.925 -0.984; Si 0.960 -2.250 -1.354; C 2.762 -2.495 -1.805; C 0.150 -1.502 -2.863; N 0.837 -1.145 0.014; Si 2.006 -1.110 1.338; C 3.561 -0.198 0.844; C 1.255 -0.272 2.832; C 2.398 -2.872 1.843; H 0.656 -4.372 -0.093; H -0.868 -3.870 -0.827; H 0.388 -4.604 -1.823; H 3.219 -1.545 -2.090; H 3.364 -2.934 -1.009; H 2.821 -3.163 -2.668; H 0.233 -2.203 -3.698; H -0.902 -1.264 -2.718; H 0.666 -0.583 -3.149; H 3.306 0.806 0.499; H 4.098 -0.706 0.042; H 4.238 -0.102 1.696; H 0.334 -0.770 3.142; H 1.024 0.775 2.631; H 1.957 -0.315 3.669; H 1.494 -3.379 2.186; H 2.840 -3.472 1.047; H 3.106 -2.858 2.676"}}, {"species": "hmds", "name": "bis(trimethylsilyl)aminyl radical", "formula": "C6H18NSi2", "smiles": "C[Si](C)(C)[N][Si](C)(C)C", "spin": "doublet", "⟨S²⟩_in_ωB97M-V": 0.754}], "run_times": ["search over shapes, conformers and spins, with the learned potential OrbMol-v2, 3 runs (27 to 82 atoms): 36 to 1,271 s each on 4 vCPUs (AMD EPYC, Intel Xeon).", "PBE0-D3(BJ) relaxations and vibrations, in the DFT code (82 atoms): 59 s on one H200.", "single points in four functionals, with PBE0's charges and bond orders, in the DFT code (82 atoms): 62 s on one H200.", "PBE0-D3(BJ) relaxations and vibrations, in the DFT code (55 atoms): 1,202 s on 32 vCPUs (AMD EPYC).", "single points in four functionals, with PBE0's charges and bond orders, in the DFT code (55 atoms): 367 s on 32 vCPUs (AMD EPYC).", "PBE0-D3(BJ) relaxations and vibrations, in the DFT code (27 atoms): 251 s on 8 vCPUs (AMD EPYC).", "single points in four functionals, with PBE0's charges and bond orders, in the DFT code (27 atoms): 218 s on 8 vCPUs (AMD EPYC).", "PBE0-D3(BJ) single points of the two unrelaxed fragments, in the DFT code (55 atoms): 27 s on 32 vCPUs (AMD EPYC)."]}